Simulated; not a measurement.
{"formula": "PbTa4O11", "space_group": "R32", "property": "band gap under pressure", "method": {"name": "r²SCAN, from cells of slightly less and more volume with the shape and atoms relaxed, at 0 K", "program": "dft", "known_error": "In our tests of r²SCAN on nine mostly stiff crystals without moments, the gap's dE/d ln V was on average 1.0 eV from the measured one and its dE/dP 7 meV per GPa, though a soft crystal's error per GPa can be many times that."}, "notes": ["The slopes leave out spin–orbit coupling, which can change them.", "The remaining notes are on the crystal's structure and ground state.", "In a wide-gap oxide of Ti, V, Nb, Ta, Mo or W, the gap in r²SCAN is typically 0 to 15% below the measured edge of absorption, by our tests."], "caution": "Some of these results are doubtful; see the notes after them.", "values": {"gap_slope_with_pressure_meV_per_GPa": 3.8, "gap_slope_with_log_volume_eV": -0.7, "least_direct_gap_slope_with_log_volume_eV": -0.29, "hydrostatic_bulk_modulus_GPa": 183}, "structure": {"cell": {"a": 6.245, "c": 36.943}, "sites": [["Pb", "6c", 0, 0, 0.082], ["Ta", "6c", 0, 0, 0.2506], ["Ta", "9d", 0.3683, 0, 0], ["Ta", "9e", 0.6429, 0, 0.5], ["O", "6c", 0, 0, 0.1562], ["O", "6c", 0, 0, 0.3434], ["O", "9d", 0.7511, 0, 0], ["O", "9e", 0.2439, 0, 0.5], ["O", "18f", 0.0257, 0.2687, 0.2811], ["O", "18f", 0.0518, 0.7718, 0.7817]], "relaxed_in": "r²SCAN", "starting_structure": "a measured one from the Crystallography Open Database"}, "ground_state": {"method": "r²SCAN", "program": "dft", "energy_above_hull_meV_per_atom": 0, "band_gap_eV": 3.7, "band_gap_with_spin_orbit_eV": 3.63, "magnetic_order": "none"}, "notes_on_the_results": {"notes": ["With 2% less and more volume (steps of 0.02 in ln V), and the shape and atoms relaxed, the pressure changes by +3.83 and −3.51 GPa, which is a bulk modulus of 183 GPa. Each 1% of volume changes a by 0.34% and c by 0.33%.", "The r²SCAN gap changes by +11 meV when squeezed and by −17 meV when stretched, so dE/d ln V is −0.70 eV and dE/dP is 3.8 meV per GPa.", "The least direct gap changes by +3 meV when squeezed and by −9 meV when stretched, so its dE/d ln V is −0.29 eV and its dE/dP is 1.6 meV per GPa. The two sides differ, so that slope is rough.", "A slope of under 1 eV in the volume is within the method's error, so even its sign is unsure.", "The remaining notes are on the crystal's structure and ground state.", "The crystal's relaxation began in space group R3 with 32 atoms in the primitive cell, and ended within 0.03 Å of the higher symmetry of space group R32."]}, "run_times": {"this_property": ["r²SCAN relaxation in a fixed cell, 7 runs (32 atoms, 100 k-points): from 16 s (1 step) to 66 s (7 steps) on 16 vCPUs (AMD EPYC), summing to 4.7 min.", "r²SCAN single point with band energies, 3 runs (32 atoms, 32 k-points): from 16 s (bands at 19 k-points) to 19 s (bands at 35 k-points) on 16 vCPUs (AMD EPYC), summing to 52 s.", "Together these used 88 vCPU-minutes."]}}